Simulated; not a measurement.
{"formula": "HfSiO4", "space_group": "I4_1/amd", "property": "a dopant's or impurity's charge states, levels and formation energy", "of": {"defect": "B on O's site"}, "series": ["Guests on O's site in HfSiO4 (I4_1/amd)", "B on O's site in different crystals"], "results": {"r²SCAN": {"method": {"name": "r²SCAN supercell at one k-point, searched from several starting structures in PBEsol, corrected for its size, and set against HSE06's band edges, with the energies of the states that are stable or nearly so from a larger supercell of 252 atoms", "program": "VASP 6.6.1 for the supercells and the alignment of the band edges, and our DFT code for the host's permittivities, gap in HSE06 and competing phases, with our own scripts for the search, the relaxations and the size correction", "known_error": "As it's run here, against 16 measured levels of s and p elements on a site (12 in Si or Ge), this method was 0.09 eV off on average, or 7% of the gap (34% at worst), where guessing mid-gap is 31% off. That passed our mark. It gave no value for 2 more. The tests of the method as it's run here weren't blind: the calculation, and our rules for which values count, were refined after results on those cases had been seen, though nothing was fitted to them. Formation energies were checked only for 8 interstitial 3d metals in Si, and were 0.43 eV (16%) from measured ones on average, and mostly too low.", "formation_energies": "They are VASP's, all lowered by 0.17 eV, which is our DFT code's difference from it on single points at a charge of +2, each with its own elements. That is because VASP's PAW files here are lighter. At a charge of −2 the shifted energy still lies about 0.15 eV below our DFT code's."}, "values": {"host_band_gap_in_HSE06_eV": 7.25, "stable_charges": [5, 3, 2, 1, 0, -1, -2, -3], "transition_levels": [{"charges": "+5/+3", "above_valence_band_eV": 2.59, "below_conduction_band_eV": 4.66}, {"charges": "+3/+2", "above_valence_band_eV": 3.57}, {"charges": "+2/+1", "above_valence_band_eV": 3.88, "below_conduction_band_eV": 3.37}, {"charges": "+1/0", "above_valence_band_eV": 4.53, "below_conduction_band_eV": 2.71}, {"charges": "0/-1", "above_valence_band_eV": 4.55, "below_conduction_band_eV": 2.69}, {"charges": "-1/-2", "above_valence_band_eV": 5.27, "below_conduction_band_eV": 1.98}, {"charges": "-2/-3", "above_valence_band_eV": 5.7, "below_conduction_band_eV": 1.54}], "formation_energy_with_fermi_level_at_valence_band_top_eV": {"+5": -11.46, "+4": -8.07, "+3": -6.28, "+2": -2.71, "+1": 1.17, "0": 5.7, "-1": 10.25, "-2": 15.52, "-3": 21.22}, "formation_energy_with_fermi_level_in_mid_gap_eV": 4.53, "growth_for_these_energies": {"favours_the_defect": "most", "chemical_potentials_from_elements_at_0_K_eV": {"B": -0.15, "O": -4.37}, "in_equilibrium_with": ["solid HfB₂ from the Materials Project", "solid SiO₂ from the Materials Project"]}, "unpaired_electrons": {"+5": 0, "+3": 0, "+2": 1, "+1": 0, "0": 1, "-1": 2, "-2": 1, "-3": 0}}, "bader_charges": {"method": "Bader's partition of r²SCAN's density in our DFT code, on VASP's structures and spins, in units of e. They are usually much smaller than formal charges.", "by_the_cell's_charge": {"+5": {"guest": 2.43, "atom_that_it_replaces": -1.53, "nearest_neighbours": [{"element": "O", "count": 4, "mean_charge": -1.61, "in_the_perfect_crystal": -1.53}]}, "+3": {"guest": 1.6, "atom_that_it_replaces": -1.53, "nearest_neighbours": [{"element": "O", "count": 3, "mean_charge": -1.62, "in_the_perfect_crystal": -1.53}]}, "+2": {"guest": 0.42, "atom_that_it_replaces": -1.53, "nearest_neighbours": [{"element": "O", "count": 2, "mean_charge": -1.62, "in_the_perfect_crystal": -1.53}]}, "+1": {"guest": -0.15, "atom_that_it_replaces": -1.53, "nearest_neighbours": [{"element": "O", "count": 2, "mean_charge": -1.58, "in_the_perfect_crystal": -1.53}]}, "0": {"guest": -0.89, "atom_that_it_replaces": -1.53, "nearest_neighbours": [{"element": "Si", "count": 1, "mean_charge": 3.12, "in_the_perfect_crystal": 3.32}, {"element": "O", "count": 1, "mean_charge": -1.58, "in_the_perfect_crystal": -1.53}]}, "−1": {"guest": -1.52, "atom_that_it_replaces": -1.53, "nearest_neighbours": [{"element": "Hf", "count": 2, "mean_charge": 2.59, "in_the_perfect_crystal": 2.81}, {"element": "Si", "count": 1, "mean_charge": 3.12, "in_the_perfect_crystal": 3.32}]}, "−2": {"guest": -2.2, "atom_that_it_replaces": -1.53, "nearest_neighbours": [{"element": "Hf", "count": 2, "mean_charge": 2.61, "in_the_perfect_crystal": 2.81}, {"element": "Si", "count": 2, "mean_charge": 3.1, "in_the_perfect_crystal": 3.32}]}, "−3": {"guest": -2.53, "atom_that_it_replaces": -1.53, "nearest_neighbours": [{"element": "Hf", "count": 2, "mean_charge": 2.49, "in_the_perfect_crystal": 2.81}, {"element": "Si", "count": 2, "mean_charge": 3.07, "in_the_perfect_crystal": 3.32}]}}}, "second_code": {"method": "Our DFT code repeated the stable states in r²SCAN as single points on VASP's structures and spins, with its own PAW files and its own energies of the elements. It then searched each for a lower electronic state, with the spin free and the atoms held. The structures, the band edges, any change in a larger supercell and any hydrogen-like estimate are taken from the first calculation, so those aren't checked.", "levels_above_valence_band": {"(+5/+3)": {"VASP_eV": 2.59, "dft_eV": 2.63, "difference_as_percent_of_the_gap": 0.6}, "(+3/+2)": {"VASP_eV": 3.57, "dft_eV": 3.64, "difference_as_percent_of_the_gap": 0.9}, "(+2/+1)": {"VASP_eV": 3.88, "dft_eV": 3.89, "difference_as_percent_of_the_gap": 0.2}, "(+1/0)": {"VASP_eV": 4.53, "dft_eV": 4.58, "difference_as_percent_of_the_gap": 0.6}, "(0/−1)": {"VASP_eV": 4.55, "dft_eV": 4.6, "difference_as_percent_of_the_gap": 0.7}, "(−1/−2)": {"VASP_eV": 5.27, "dft_eV": 5.32, "difference_as_percent_of_the_gap": 0.6}, "(−2/−3)": {"VASP_eV": 5.7, "dft_eV": 5.7, "difference_as_percent_of_the_gap": -0.1}}, "formation_energy_from_the_elements_in_mid_gap": {"VASP_eV": 8.92, "dft_eV": 8.75, "difference_as_percent": -1.9}, "search_by_charge": {"+5": "It found no state more than 0.05 eV lower.", "+3": "It found no state more than 0.05 eV lower.", "+2": "It found no state more than 0.05 eV lower.", "+1": "It found no state more than 0.05 eV lower.", "0": "It found no state more than 0.05 eV lower.", "−1": "It found no state more than 0.05 eV lower.", "−2": "It found no state more than 0.05 eV lower.", "−3": "It found no state more than 0.05 eV lower."}}, "g0w0": {"method": "Our DFT code ran G₀W₀ from r²SCAN, without spin–orbit coupling, on the host's own cell, with a k-mesh of 3×3×3, and on the defect's closed shells, with the supercell's 96 sites and one k-point. A closed shell's quasiparticle gives the level with the atoms held, and our own code corrects that for the cell's size, taking its charge as a point. VASP's energy of the relaxation that follows is added where an electron leaves, and subtracted where one arrives. A level that takes several electrons at once is the mean of its steps. These levels weren't converged in the cell's size or checked against measurements, and a d or f level can depend strongly on the functional from which G₀W₀ starts.", "host's_gap_eV": 8.12, "levels": {"(+5/+3)": {"r²SCAN's_level_as_percent_of_HSE06's_gap": 36, "G₀W₀'s_level_above_its_valence_band_eV": 2.93, "as_percent_of_its_gap": 36, "steps": [{"from_charge": 5, "to_charge": 4, "G₀W₀'s_level_with_the_atoms_held_eV": 5.45, "r²SCAN's_relaxation_energy_eV": 1.47, "change_in_a_larger_supercell_eV": 0.02}, {"from_charge": 3, "to_charge": 4, "G₀W₀'s_level_with_the_atoms_held_eV": -0.17, "r²SCAN's_relaxation_energy_eV": 2.16, "change_in_a_larger_supercell_eV": -0.13}]}, "(+3/+2)": {"r²SCAN's_level_as_percent_of_HSE06's_gap": 49, "G₀W₀'s_level_above_its_valence_band_eV": 4.18, "as_percent_of_its_gap": 52, "steps": [{"from_charge": 3, "to_charge": 2, "G₀W₀'s_level_with_the_atoms_held_eV": 6.1, "r²SCAN's_relaxation_energy_eV": 1.82, "change_in_a_larger_supercell_eV": -0.1}]}, "(+2/+1)": {"r²SCAN's_level_as_percent_of_HSE06's_gap": 54, "G₀W₀'s_level_above_its_valence_band_eV": 4.22, "as_percent_of_its_gap": 52, "steps": [{"from_charge": 1, "to_charge": 2, "G₀W₀'s_level_with_the_atoms_held_eV": 3.07, "r²SCAN's_relaxation_energy_eV": 1.18, "change_in_a_larger_supercell_eV": -0.02}]}, "(+1/0)": {"r²SCAN's_level_as_percent_of_HSE06's_gap": 63, "G₀W₀'s_level_above_its_valence_band_eV": 5.25, "as_percent_of_its_gap": 65, "steps": [{"from_charge": 1, "to_charge": 0, "G₀W₀'s_level_with_the_atoms_held_eV": 7.33, "r²SCAN's_relaxation_energy_eV": 2.08}]}, "(−2/−3)": {"r²SCAN's_level_as_percent_of_HSE06's_gap": 79, "G₀W₀'s_level_above_its_valence_band_eV": 6.15, "as_percent_of_its_gap": 76, "steps": [{"from_charge": -3, "to_charge": -2, "G₀W₀'s_level_with_the_atoms_held_eV": 5.08, "r²SCAN's_relaxation_energy_eV": 1.04, "change_in_a_larger_supercell_eV": 0.03}]}}}}, "HSE06": {"method": {"name": "HSE06 supercell at one k-point, with the atoms relaxed from where r²SCAN left them after a search in PBEsol, and corrected for its size, with r²SCAN's changes of energy in a larger supercell of 252 atoms", "program": "Our DFT code, after the semilocal runs in VASP 6.6.1, with our own scripts for the search, the relaxations and the size correction", "known_error": "As it's run here, against 18 measured levels of s and p elements on a site (13 in Si or Ge), this method was 0.08 eV off on average, or 9% of the gap (36% at worst), and mostly too high, where guessing mid-gap is 32% off. That passed our mark. The tests of the method as it's run here weren't blind: the calculation, and our rules for which values count, were refined after results on those cases had been seen, though nothing was fitted to them."}, "values": {"host_band_gap_eV": 7.25, "stable_charges": [5, 3, 2, 1, -1, -2, -3], "further_charges_may_be_stable": true, "transition_levels": [{"charges": "+5/+3", "above_valence_band_eV": 2.76, "below_conduction_band_eV": 4.49}, {"charges": "+3/+2", "above_valence_band_eV": 3.75, "below_conduction_band_eV": 3.5}, {"charges": "+2/+1", "above_valence_band_eV": 3.84, "below_conduction_band_eV": 3.4}, {"charges": "+1/-1", "above_valence_band_eV": 4.75, "below_conduction_band_eV": 2.5}, {"charges": "-1/-2", "above_valence_band_eV": 5.34, "below_conduction_band_eV": 1.91}, {"charges": "-2/-3", "above_valence_band_eV": 5.74, "below_conduction_band_eV": 1.51}], "capture_of_a_carrier": {"charge_before": 2, "captures": "hole", "zero_phonon_line_eV": 3.75, "relaxation_energy_eV": 2.02, "mean_phonon_energy_meV": 79, "huang_rhys_factor": 25.4, "classical_barrier_to_nonradiative_capture_eV": 0.37, "emission_peak_if_radiative_eV": 1.73, "emission_width_at_300_K_eV": 0.99}}}, "DD-RSH-CAM": {"method": {"name": "DD-RSH-CAM supercell at one k-point, with the atoms relaxed from where r²SCAN left them after a search in PBEsol, and corrected for its size, with r²SCAN's changes of energy in a larger supercell of 252 atoms", "program": "Our DFT code, after the semilocal runs in VASP 6.6.1, with our own scripts for the search, the relaxations and the size correction", "known_error": "As it's run here, against 16 measured levels of s and p elements on a site (13 in Si or Ge), this method was 0.10 eV off on average, or 10% of the gap (42% at worst), and mostly too high, where guessing mid-gap is 31% off. That passed our mark. It gave no value for 2 more. The tests of the method as it's run here weren't blind: the calculation, and our rules for which values count, were refined after results on those cases had been seen, though nothing was fitted to them."}, "values": {"host_band_gap_eV": 8.89, "stable_charges": [5, 3, 2, 1, -1, -2, -3], "further_charges_may_be_stable": true, "transition_levels": [{"charges": "+5/+3", "above_valence_band_eV": 3.92, "below_conduction_band_eV": 4.97}, {"charges": "+3/+2", "above_valence_band_eV": 4.87, "below_conduction_band_eV": 4.02}, {"charges": "+2/+1", "above_valence_band_eV": 5.0, "below_conduction_band_eV": 3.9}, {"charges": "+1/-1", "above_valence_band_eV": 5.77, "below_conduction_band_eV": 3.12}, {"charges": "-1/-2", "above_valence_band_eV": 6.59, "below_conduction_band_eV": 2.3}, {"charges": "-2/-3", "above_valence_band_eV": 6.89, "below_conduction_band_eV": 2.0}], "capture_of_a_carrier": {"charge_before": 2, "captures": "hole", "zero_phonon_line_eV": 4.87, "relaxation_energy_eV": 2.16, "mean_phonon_energy_meV": 83, "huang_rhys_factor": 26.1, "classical_barrier_to_nonradiative_capture_eV": 0.85, "emission_peak_if_radiative_eV": 2.71, "emission_width_at_300_K_eV": 1.04}}}}, "formation_energy_from_the_elements_in_mid_gap": {"about": "The guest comes from its element at 0 K, and any atom that it replaces returns to its own, so no compound limits their chemical potentials. The Fermi level is in the middle of HSE06's gap, and each method has its own lowest charge there. The elements have r²SCAN's structures and magnetic orders in each method, but for weak moments and moves worth under 0.05 eV, and any change that r²SCAN found in a larger supercell is added in each. Unless it's noted otherwise, the r²SCAN and rev-vdW-DF2 values are VASP's, shifted by our DFT code's difference from it on single points in r²SCAN. The HSE06 value comes from the same code and supercells as its levels, with no dispersion forces. The rev-vdW-DF2 value comes from single points in VASP on r²SCAN's structures and spins, at each charge within 0.5 eV of the lowest in r²SCAN. HSE06's and rev-vdW-DF2's formation energies haven't been checked against measurements. The charge in mid-gap is +2 in r²SCAN, +3 in HSE06, +2 in rev-vdW-DF2.", "r²SCAN": {"program": "VASP, shifted towards our DFT code", "charge": 2, "energy_eV": 8.75}, "HSE06": {"program": "our DFT code", "charge": 3, "energy_eV": 8.39, "by_charge_with_fermi_level_at_valence_band_top_eV": {"+5": -7.99, "+3": -2.48, "+2": 1.27, "+1": 5.11, "−1": 14.6, "−2": 19.94, "−3": 25.68}}, "rev-vdW-DF2": {"program": "VASP, shifted towards our DFT code", "charge": 2, "energy_eV": 8.65}, "agreement": {"on_the_sign": "they agree", "spread_eV": 0.36, "spread_as_percent_of_the_mean_size": 4}}, "explaining_quantities": {"about": "These are for the first supercell, and the charges that came out stable, except those whose energy is only an estimate. Each functional relaxes from the last one's structure, and stops once it's predicted to gain under 8 meV more (16 in r²SCAN, after its first step), so distances may be a few hundredths of an Å off its own minimum, or still the last one's. One k-point can split bonds that should be equal, by as much as 6% for a soft centre in a narrow gap, and so a splitting of that size doesn't show a real distortion. A guest's move off its site may be false too. Orbitals are Kohn–Sham ones at the supercell's one k-point, which misses the band edges, and count from that functional's own valence-band top with no correction for the cell's charge, so they aren't transition levels. The nearest atoms needn't all be bonded.", "host_band_edges_on_r²SCAN's_structure_with_the_mean_potentials_aligned": {"r²SCAN": {"valence_band_top_eV": 0.0, "conduction_band_bottom_eV": 5.95}, "HSE06": {"valence_band_top_eV": -0.82, "conduction_band_bottom_eV": 6.43}}, "host_static_permittivity_in_r²SCAN_principal_values": [11.6, 11.6, 11.6], "r²SCAN": {"moments_and_shares": "within VASP's atomic spheres", "nearest_atoms_of_the_replaced_atom_Å": {"Si": [1.63]}, "by_charge": {"+5": {"nearest_atoms_Å": {"O": [1.47, 1.49, 1.49, 1.52]}, "guest_off_its_site_Å": 1.85, "largest_move_of_a_host_atom_Å": 2.41, "the_cell's_moment_μB": 0, "highest_filled_orbital": {"eV": -0.01, "percent_on_the_guest": 0}, "lowest_empty_orbital": {"eV": 4.82, "percent_on_the_guest": 0}}, "+3": {"nearest_atoms_Å": {"O": [1.48, 1.48, 1.5]}, "guest_off_its_site_Å": 1.84, "largest_move_of_a_host_atom_Å": 0.5, "the_cell's_moment_μB": 0, "highest_filled_orbital": {"eV": 0.46, "percent_on_the_guest": 14}, "lowest_empty_orbital": {"eV": 4.9, "percent_on_the_guest": 18}}, "+2": {"nearest_atoms_Å": {"O": [1.5, 1.5]}, "guest_off_its_site_Å": 1.46, "largest_move_of_a_host_atom_Å": 0.64, "the_cell's_moment_μB": 1, "moment_on_the_guest_μB": 0.28, "highest_filled_orbital": {"eV": 2.42, "percent_on_the_guest": 33}, "lowest_empty_orbital": {"eV": 4.14, "percent_on_the_guest": 25}}, "+1": {"nearest_atoms_Å": {"O": [1.59, 1.61], "Si": [1.96]}, "guest_off_its_site_Å": 1.27, "largest_move_of_a_host_atom_Å": 0.67, "the_cell's_moment_μB": 0, "highest_filled_orbital": {"eV": 2.96, "percent_on_the_guest": 33}, "lowest_empty_orbital": {"eV": 5.54, "percent_on_the_guest": 4}}, "0": {"nearest_atoms_Å": {"O": [1.61], "Si": [1.86]}, "guest_off_its_site_Å": 0.77, "largest_move_of_a_host_atom_Å": 0.51, "the_cell's_moment_μB": 1, "moment_on_the_guest_μB": 0.33, "highest_filled_orbital": {"eV": 3.38, "percent_on_the_guest": 50}, "lowest_empty_orbital": {"eV": 5.09, "percent_on_the_guest": 29}}, "-1": {"nearest_atoms_Å": {"Si": [1.82], "Hf": [2.17]}, "guest_off_its_site_Å": 0.17, "largest_move_of_a_host_atom_Å": 0.26, "the_cell's_moment_μB": 2, "moment_on_the_guest_μB": 0.6, "highest_filled_orbital": {"eV": 3.31, "percent_on_the_guest": 49}, "lowest_empty_orbital": {"eV": 4.6, "percent_on_the_guest": 30}}, "-2": {"nearest_atoms_Å": {"Si": [1.81, 1.99], "Hf": [2.21]}, "guest_off_its_site_Å": 0.36, "largest_move_of_a_host_atom_Å": 0.98, "the_cell's_moment_μB": 1, "moment_on_the_guest_μB": 0.29, "highest_filled_orbital": {"eV": 3.17, "percent_on_the_guest": 48}, "lowest_empty_orbital": {"eV": 4.69, "percent_on_the_guest": 30}}, "-3": {"nearest_atoms_Å": {"Si": [1.79, 1.97], "Hf": [2.16]}, "guest_off_its_site_Å": 0.32, "largest_move_of_a_host_atom_Å": 1.04, "the_cell's_moment_μB": 0, "highest_filled_orbital": {"eV": 3.65, "percent_on_the_guest": 35}, "lowest_empty_orbital": {"eV": 5.89, "percent_on_the_guest": 0}}}}, "HSE06": {"moments_and_shares": "Hirshfeld's and Voronoi's, in our DFT code", "nearest_atoms_of_the_replaced_atom_Å": {"Si": [1.62]}, "by_charge": {"+5": {"nearest_atoms_Å": {"O": [1.47, 1.48, 1.48, 1.51]}, "guest_off_its_site_Å": 1.86, "largest_move_of_a_host_atom_Å": 2.42, "the_cell's_moment_μB": 0, "highest_filled_orbital": {"eV": 0.0, "percent_on_the_guest": 0}, "lowest_empty_orbital": {"eV": 6.11, "percent_on_the_guest": 1}}, "+3": {"nearest_atoms_Å": {"O": [1.47, 1.47, 1.49]}, "guest_off_its_site_Å": 1.83, "largest_move_of_a_host_atom_Å": 0.52, "the_cell's_moment_μB": 0, "highest_filled_orbital": {"eV": 0.77, "percent_on_the_guest": 23}, "lowest_empty_orbital": {"eV": 6.11, "percent_on_the_guest": 15}}, "+2": {"nearest_atoms_Å": {"O": [1.5, 1.5]}, "guest_off_its_site_Å": 1.46, "largest_move_of_a_host_atom_Å": 0.64, "the_cell's_moment_μB": 1, "moment_on_the_guest_μB": 0.36, "highest_filled_orbital": {"eV": 2.89, "percent_on_the_guest": 41}, "lowest_empty_orbital": {"eV": 5.21, "percent_on_the_guest": 35}}, "+1": {"nearest_atoms_Å": {"O": [1.59, 1.61], "Si": [1.96]}, "guest_off_its_site_Å": 1.27, "largest_move_of_a_host_atom_Å": 0.66, "the_cell's_moment_μB": 0, "highest_filled_orbital": {"eV": 3.34, "percent_on_the_guest": 43}, "lowest_empty_orbital": {"eV": 6.79, "percent_on_the_guest": 7}}, "-1": {"nearest_atoms_Å": {"Si": [1.83], "Hf": [2.17]}, "guest_off_its_site_Å": 0.17, "largest_move_of_a_host_atom_Å": 0.26, "the_cell's_moment_μB": 2, "moment_on_the_guest_μB": 0.87, "highest_filled_orbital": {"eV": 3.87, "percent_on_the_guest": 56}, "lowest_empty_orbital": {"eV": 5.79, "percent_on_the_guest": 44}}, "-2": {"nearest_atoms_Å": {"Si": [1.82, 1.99], "Hf": [2.21]}, "guest_off_its_site_Å": 0.36, "largest_move_of_a_host_atom_Å": 0.98, "the_cell's_moment_μB": 1, "moment_on_the_guest_μB": 0.43, "highest_filled_orbital": {"eV": 3.75, "percent_on_the_guest": 53}, "lowest_empty_orbital": {"eV": 5.86, "percent_on_the_guest": 40}}, "-3": {"nearest_atoms_Å": {"Si": [1.79, 1.97], "Hf": [2.17]}, "guest_off_its_site_Å": 0.33, "largest_move_of_a_host_atom_Å": 1.04, "the_cell's_moment_μB": 0, "highest_filled_orbital": {"eV": 4.23, "percent_on_the_guest": 45}, "lowest_empty_orbital": {"eV": 7.17, "percent_on_the_guest": 0}}}}, "DD-RSH-CAM": {"moments_and_shares": "Hirshfeld's and Voronoi's, in our DFT code", "nearest_atoms_of_the_replaced_atom_Å": {"Si": [1.61]}, "by_charge": {"+5": {"nearest_atoms_Å": {"O": [1.45, 1.47, 1.47, 1.5]}, "guest_off_its_site_Å": 1.85, "largest_move_of_a_host_atom_Å": 2.45, "the_cell's_moment_μB": 0, "highest_filled_orbital": {"eV": -0.01, "percent_on_the_guest": 0}, "lowest_empty_orbital": {"eV": 7.67, "percent_on_the_guest": 1}}, "+3": {"nearest_atoms_Å": {"O": [1.46, 1.47, 1.48]}, "guest_off_its_site_Å": 1.83, "largest_move_of_a_host_atom_Å": 0.53, "the_cell's_moment_μB": 0, "highest_filled_orbital": {"eV": 1.31, "percent_on_the_guest": 25}, "lowest_empty_orbital": {"eV": 7.79, "percent_on_the_guest": 14}}, "+2": {"nearest_atoms_Å": {"O": [1.49, 1.5]}, "guest_off_its_site_Å": 1.47, "largest_move_of_a_host_atom_Å": 0.65, "the_cell's_moment_μB": 1, "moment_on_the_guest_μB": 0.36, "highest_filled_orbital": {"eV": 3.38, "percent_on_the_guest": 42}, "lowest_empty_orbital": {"eV": 6.85, "percent_on_the_guest": 34}}, "+1": {"nearest_atoms_Å": {"O": [1.59, 1.61], "Si": [1.98]}, "guest_off_its_site_Å": 1.28, "largest_move_of_a_host_atom_Å": 0.67, "the_cell's_moment_μB": 0, "highest_filled_orbital": {"eV": 3.89, "percent_on_the_guest": 44}, "lowest_empty_orbital": {"eV": 8.4, "percent_on_the_guest": 7}}, "-1": {"nearest_atoms_Å": {"Si": [1.84], "Hf": [2.19]}, "guest_off_its_site_Å": 0.17, "largest_move_of_a_host_atom_Å": 0.27, "the_cell's_moment_μB": 2, "moment_on_the_guest_μB": 0.88, "highest_filled_orbital": {"eV": 4.44, "percent_on_the_guest": 57}, "lowest_empty_orbital": {"eV": 7.47, "percent_on_the_guest": 44}}, "-2": {"nearest_atoms_Å": {"Si": [1.81, 2.0], "Hf": [2.23]}, "guest_off_its_site_Å": 0.35, "largest_move_of_a_host_atom_Å": 0.99, "the_cell's_moment_μB": 1, "moment_on_the_guest_μB": 0.44, "highest_filled_orbital": {"eV": 4.33, "percent_on_the_guest": 55}, "lowest_empty_orbital": {"eV": 7.51, "percent_on_the_guest": 40}}, "-3": {"nearest_atoms_Å": {"Si": [1.79, 1.98], "Hf": [2.19]}, "guest_off_its_site_Å": 0.32, "largest_move_of_a_host_atom_Å": 1.04, "the_cell's_moment_μB": 0, "highest_filled_orbital": {"eV": 4.84, "percent_on_the_guest": 46}, "lowest_empty_orbital": {"eV": 8.8, "percent_on_the_guest": 0}}}}}, "structure": {"host": {"relaxed_in": "r²SCAN", "relaxed_by": "our DFT code", "origin_choice": 2, "cell": {"a": 6.581, "c": 5.971}, "sites": [["Hf", "4a", 0, 0.75, 0.125], ["Si", "4b", 0, 0.25, 0.375], ["O", "16h", 0, 0.0654, 0.1948]], "starting_structure": "a measured one from the Crystallography Open Database"}, "defect_in_r²SCAN": {"supercell_vectors_Å": [[6.581, -6.581, 5.971], [6.581, 6.581, 5.971], [-6.581, -6.581, 5.971]], "the_16_nearest_atoms_from_the_guest_by_charge_Å": {"+5": [["O", -0.05, -1.34, -0.61], ["O", -1.15, 0.15, 0.93], ["O", 1.41, 0.16, 0.46], ["O", -0.26, 1.22, -0.86], ["Si", -1.63, 1.56, 0.1], ["Si", -1.51, -1.76, -1.46], ["Si", 1.72, 1.47, 1.59], ["O", 0.53, -1.95, 1.95], ["Hf", 1.9, -2.08, 0.17], ["Hf", 1.87, 1.71, -1.5], ["Hf", -1.61, -1.93, 1.72], ["O", -1.68, -0.55, -2.51], ["O", 0.52, 1.5, 2.66], ["O", -2.58, -1.83, -0.25], ["O", 1.77, 2.62, 0.45], ["O", -2.78, 1.54, -0.99]], "+3": [["O", -0.17, -1.4, 0.45], ["O", 1.37, 0.13, -0.56], ["O", -0.16, 1.14, 0.96], ["Si", -1.52, 1.36, -0.1], ["O", 1.94, -0.62, 1.83], ["Si", -1.49, -1.79, 1.5], ["Si", 1.76, 1.47, -1.56], ["O", 0.61, -1.96, -1.91], ["Hf", 1.99, -1.99, -0.04], ["Hf", 1.96, 1.5, 1.57], ["Hf", -1.48, -1.98, -1.6], ["O", -1.53, -0.61, 2.59], ["O", 0.58, 1.51, -2.65], ["O", -1.46, 2.55, -1.17], ["O", -2.63, 1.43, 1.05], ["O", -2.57, -1.83, 0.31]], "+2": [["O", -1.46, 0.32, -0.17], ["O", 0.01, -1.29, 0.77], ["Si", 1.07, 1.63, 0.51], ["Hf", 1.26, -1.81, -1.19], ["O", -0.85, -1.87, -1.51], ["O", -0.04, 1.96, 1.67], ["Si", 1.27, -1.57, 1.9], ["Si", -1.96, 1.65, -1.13], ["Hf", -2.17, -1.79, 0.39], ["O", -0.8, 1.72, -2.25], ["O", 2.4, -1.62, 0.75], ["O", 1.21, 2.68, -0.73], ["O", -2.09, -0.42, 2.25], ["O", 1.21, -0.43, -2.95], ["O", 2.39, 1.58, 1.47], ["O", 1.24, -0.38, 2.98]], "+1": [["O", 0.11, -1.33, 0.87], ["O", 1.58, 0.31, -0.06], ["Si", -0.89, 1.61, 0.68], ["Hf", -1.09, -1.78, -1.09], ["O", 1.02, -1.94, -1.4], ["O", 0.18, 2.03, 1.85], ["Si", -1.12, -1.57, 2.01], ["Si", 2.11, 1.62, -1.0], ["O", 0.97, 1.74, -2.14], ["Hf", 2.27, -1.77, 0.49], ["O", -1.05, 2.67, -0.58], ["O", -2.28, -1.62, 0.89], ["O", -1.09, -0.47, -2.89], ["Hf", -1.07, 1.61, -2.52], ["O", -2.24, 1.6, 1.62], ["O", 2.22, -0.43, 2.37]], "0": [["O", 0.61, -1.2, 0.88], ["Si", -0.38, 1.66, 0.75], ["Hf", -0.54, -1.83, -1.06], ["Si", -0.55, -1.56, 2.06], ["O", -1.76, -1.8, 1.03], ["O", 1.62, -1.79, -1.31], ["O", 0.79, 1.93, 1.87], ["O", -0.47, 2.75, -0.48], ["Hf", -0.41, 1.54, -2.37], ["O", 2.85, 0.41, 0.19], ["O", -0.5, -0.5, -2.85], ["O", -1.66, 1.78, 1.77], ["O", 1.65, 1.62, -1.99], ["O", -0.54, -0.38, 3.17], ["Hf", 2.85, -1.66, 0.57], ["O", -2.58, -1.69, -1.32]], "-1": [["Si", 0.0, 1.49, 1.06], ["Hf", 0.0, -2.07, -0.65], ["Hf", 0.0, 1.26, -2.0], ["O", 0.0, -0.78, -2.54], ["O", 0.0, 2.66, -0.08], ["O", -1.24, -2.06, 1.39], ["O", 1.25, -2.06, 1.39], ["O", -1.22, 1.56, 2.16], ["O", 1.22, 1.56, 2.16], ["O", -2.09, 1.36, -1.64], ["O", 2.09, 1.36, -1.64], ["O", -2.09, -2.03, -0.96], ["O", 2.09, -2.03, -0.96], ["Si", 0.0, -1.95, 2.42], ["O", -3.25, 0.12, 0.55], ["O", 3.26, 0.12, 0.55]], "-2": [["Si", 0.01, 1.6, 0.86], ["Si", 0.0, -1.12, 1.65], ["Hf", 0.02, -2.02, -0.89], ["Hf", 0.01, 1.32, -2.13], ["O", 1.3, -2.04, 1.22], ["O", -1.29, -2.04, 1.24], ["O", 0.01, 2.75, -0.29], ["O", 0.01, -0.72, -2.7], ["O", -1.22, 1.71, 1.95], ["O", 1.24, 1.71, 1.95], ["O", -2.08, -1.94, -1.17], ["O", -2.07, 1.42, -1.8], ["O", 2.1, -1.94, -1.18], ["O", 2.08, 1.42, -1.8], ["O", 0.01, -0.52, 3.18], ["O", -3.24, 0.2, 0.37]], "-3": [["Si", 0.02, 1.54, 0.9], ["Si", 0.0, -1.09, 1.64], ["Hf", 0.04, -1.99, -0.84], ["Hf", 0.02, 1.21, -1.9], ["O", 1.29, -2.06, 1.24], ["O", -1.29, -2.05, 1.3], ["O", 0.02, -0.75, -2.66], ["O", 0.02, 2.75, -0.2], ["O", -1.21, 1.69, 2.02], ["O", 1.25, 1.69, 2.01], ["O", -2.08, -1.99, -1.13], ["O", -2.1, 1.44, -1.8], ["O", 2.13, -1.98, -1.14], ["O", 2.13, 1.43, -1.8], ["O", 0.03, -0.54, 3.2], ["O", -3.25, 0.18, 0.41]]}}}, "notes": {"on all the methods": ["Charges from +5 to −3 were calculated, in a supercell of 96 atoms whose images lie 11.1 Å apart. There, at one mean-value k-point, away from Γ, VASP relaxed 161 defect structures with PBEsol, and then, with r²SCAN, the best at each charge that the defect held. A relaxation stops, often at its first step in the second functional, once it is predicted to gain under 4 meV more in the first or 8 meV in the second (16 after its first step), and that gain is counted. One that runs out of steps may have up to 50 meV left. The size correction (after Kumagai and Oba) uses a static permittivity of 11.6. Of the structures in PBEsol, 88 began from random distortions, at charges of +5, +3, +2, +1, 0, −1, −2 and −3. Where PBEsol left other forms near the best there, the lowest few were relaxed in r²SCAN too. Last, eight in PBEsol began from the best structure of a nearby charge. That stage, with its finds carried to nearby charges, lowered the first supercell's own state by 0.66 eV at +2, 0.17 eV at +1, 0.06 eV at 0, 0.28 eV at −2 and 0.69 eV at −3. Since the first supercell's size can decide between close structures, two more of them, at a charge of +5, were relaxed in r²SCAN in a larger one too. No clearly lower state came of that.", "At a charge of +5 the correction for the cell's size is 3.2 eV. It takes the charge as a point, and hasn't been tested here at so high a charge, so what rests on that state is less sure than usual.", "Only the nearest neighbours are listed, so longer bonds may be left out.", "Every value leaves out spin–orbit coupling, which in r²SCAN hardly changes the host's gap.", "The host was relaxed with its symmetry kept. On a coarser k-mesh that both codes took, VASP's gap with the supercell's PAW files differs from our DFT code's in HSE06 by −0.108 eV (−1.5%), and in DD-RSH-CAM by −0.195 eV (−2.2%). The conduction-band bottom is set by our DFT code's gap, so depths below it from VASP's cells would change by as much against VASP's own.", "DD-RSH-CAM's share of exact exchange comes from the electronic permittivity in r²SCAN, and wasn't made self-consistent. Fitted to the screening in the random-phase approximation on r²SCAN's bands, its inverse range is 1.49 Å⁻¹.", "The search can still miss a lower structure. In 91 settled defects of a random sample, twelve further random starting structures at each charge that they held lowered the least energy at some Fermi level by over 0.1 eV in 11, in r²SCAN's first supercell. The median of those falls was 0.4 eV (17% of the gap), and the largest 1.9 eV. Counting unstable charges too, 27 of 424 states fell by over 0.1 eV. This record's values include no such further random structures.", "At a charge of +1, 0 and −2, the stage with random starts replaced the search's earlier state, for a gain of under 0.5 eV. That earlier state didn't go on to any larger supercell or hybrid, where it could be the lower. ", "To scale any error here, 0.1 eV is 1.4% of this crystal's gap in HSE06. The tests and other runs of ours that the methods' notes cite mostly used earlier builds of the programs."], "on r²SCAN": ["Aligned by the mean electrostatic potential, HSE06's valence-band top lies 0.82 eV below r²SCAN's, and its conduction-band bottom 0.48 eV above r²SCAN's, whose gap is 5.95 eV with the supercell's settings. Unless it is said below, a deep level stays put while those edges move, so its depth changes by that edge's shift.", "With r²SCAN, VASP also relaxed the states that are stable or nearly so in a larger supercell, of 252 atoms whose images lie 14.5 Å apart, and corrected them likewise. That changed their energies by +0.24 eV at +5, +0.26 eV at +4, +0.13 eV at +3, +0.03 eV at +2, +0.01 eV at +1, 0.00 eV at 0, −0.02 eV at −1, +0.08 eV at −2 and +0.10 eV at −3. The results include those changes, while the structures and the relaxation that follows a capture are the first cell's. Any other charge takes the change of the nearest one that was repeated. A still larger cell might move (+3/+2) by up to as much again, either way.", "The level (+5/+3) takes more than one electron at once (negative U), and there the charge +4 lies 0.80 eV higher.", "At a charge of −3, it has 2 Si at 1.79 to 1.97 Å and 2 Hf at 2.16 to 2.25 Å, where O had 1 Si at 1.62 Å and 2 Hf at 2.12 to 2.26 Å, and lies 0.3 Å off the site, and one Si atom has moved 1.0 Å towards the defect's site. At a charge of −2, with one unpaired electron and 58% of the atoms' spin on one B, it has 2 Si at 1.81 to 1.99 Å and 2 Hf at 2.21 to 2.51 Å, where O had 1 Si at 1.62 Å and 2 Hf at 2.12 to 2.26 Å, and lies 0.4 Å off the site, and one Si atom has moved 1.0 Å towards the defect's site. At a charge of −1, with two unpaired electrons and 69% of the atoms' spin on one B and one Hf, it has 1 Si at 1.82 Å and 2 Hf at 2.17 to 2.37 Å, where O had 1 Si at 1.62 Å and 2 Hf at 2.12 to 2.26 Å. At a charge of 0, with one unpaired electron and 60% of the atoms' spin on one B, it has 1 O at 1.61 Å, 1 Si at 1.86 Å and 1 Hf at 2.18 Å, where O had 1 Si at 1.62 Å and 2 Hf at 2.12 to 2.26 Å (of which 1 Hf is now 2.85 Å away), and lies 0.8 Å off the site. At a charge of +1, it has 2 O at 1.60 Å, where O had 1 Si at 1.62 Å and 2 Hf at 2.12 to 2.26 Å (of which 2 Hf are now 2.35 to 3.18 Å away and 1 Si is now 1.96 Å away), and lies 1.3 Å off the site.", "Its luminescence isn't settled, since in one parabola the forces would account for under half of the relaxation within the cell (as where a bond forms or breaks, or more rarely where one k-point sets the two states' unlike orientations apart in energy). The atoms then move, by 4.5 amu^½ Å in mass-weighted distance. Any error in HSE06's gap passes into these energies.", "O₂ is taken as no richer than at 1000 K and 1 bar, and all else is at 0 K. With the Fermi level less than 2.29 eV above the valence-band top, or less than 0.17 eV below the conduction-band bottom, its energy is below zero, so it would form until it had pushed the Fermi level back.", "The size correction reaches 3.2 eV in the first supercell, so the energy at a charge of +5 and +4 is less sure. The charge 0 is stable by only 0.01 eV, which is within this method's error, so it may not be stable at all. Its structure at a charge of +5, +3 and +2 isn't described here, and may differ by bonds that are broken or made. HSE06 often makes so wide a gap too narrow, by a few tenths of an eV or, in the widest, by over 2 eV, so levels may lie further from one edge or both than is given, and one just inside the true gap may be missed. The edges' error also passes into the formation energies of charged states, and of those with a shallow or localised carrier.", "The chemical potentials rest on energies at 0 K in r²SCAN, by our DFT code, of the elements, the host and any competing phases, each relaxed within its symmetry and searched for lower magnetic states in small cells. Those phases were picked from lists of known and predicted crystals by earlier calculations and learned potentials' estimates, so one may have been missed. Unmeasured cells that seem to be only the host with a little of the guest weren't counted.", "The formation energy depends only on the difference between the two chemical potentials, and other pairs may give the same."], "on HSE06": ["Our DFT code then relaxed the perfect cell and nine of the defect's structures in HSE06, on the same lattice. The perfect cell's atoms moved by up to 0.01 Å, which gained 0.07 eV, and the defect's structures were given the same moves beforehand. The valence-band top and the gap of 7.24 eV are HSE06's by our DFT code for the crystal's own cell, whose atoms were relaxed likewise, but on a k-mesh and with its symmetry kept. That hardly changed the gap.", "At each structure's end our DFT code searched for a lower electronic state, with the net spin free. The atoms were held in that search, so it can miss a state that is lower only once they have moved. For the states that count it found none more than 0.03 eV lower.", "With r²SCAN, VASP also relaxed the states that are stable or nearly so in a larger supercell, of 252 atoms whose images lie 14.5 Å apart, and corrected them likewise. That changed their energies by +0.24 eV at +5, +0.26 eV at +4, +0.13 eV at +3, +0.03 eV at +2, +0.01 eV at +1, 0.00 eV at 0, −0.02 eV at −1, +0.08 eV at −2 and +0.10 eV at −3. HSE06 wasn't run in that cell, and its energies at those charges are given the same changes. A still larger cell might move a level by up to as much again, either way. Any other charge takes the change of the nearest one that was repeated.", "As the Fermi level rises through the gap, the defect's charge goes from +5 to +3, then +2, then +1, then −1, then −2, then −3. (+5/+3) lies 2.76 eV above the valence-band top and 4.49 eV below the conduction-band bottom. It takes more than one electron at once (negative U), and there the charge +4 lies 1.01 eV higher. (+3/+2) lies 3.75 eV above the valence-band top and 3.50 eV below the conduction-band bottom. (+2/+1) lies 3.84 eV above the valence-band top and 3.40 eV below the conduction-band bottom. (+1/−1) lies 4.75 eV above the valence-band top and 2.50 eV below the conduction-band bottom. It takes more than one electron at once, but there the charge 0 lies 0.01 eV higher, so near that a negative U isn't shown. (−1/−2) lies 5.34 eV above the valence-band top and 1.91 eV below the conduction-band bottom. (−2/−3) lies 5.74 eV above the valence-band top and 1.51 eV below the conduction-band bottom.", "Counting from the valence-band top, the study from r²SCAN's energies, in the same gap, has (+5/+3) at 2.59 eV; (+3/+2) at 3.57 eV; (+2/+1) at 3.88 eV; (+1/0) at 4.53 eV; (0/−1) at 4.55 eV; (−1/−2) at 5.27 eV; (−2/−3) at 5.70 eV.", "At a charge of −3, it has 2 Si at 1.79 to 1.97 Å and 2 Hf at 2.17 to 2.25 Å, where O had 1 Si at 1.62 Å and 2 Hf at 2.12 to 2.26 Å, and lies 0.3 Å off the site, and one Si atom has moved 1.0 Å towards the defect's site. At a charge of −2, with one unpaired electron and 44% of the atoms' spin on one B, it has 2 Si at 1.82 to 1.99 Å and 2 Hf at 2.21 to 2.50 Å, where O had 1 Si at 1.62 Å and 2 Hf at 2.12 to 2.26 Å, and lies 0.4 Å off the site, and one Si atom has moved 1.0 Å towards the defect's site. At a charge of −1, with two unpaired electrons and 44% of the atoms' spin on one B, it has 1 Si at 1.83 Å and 2 Hf at 2.17 to 2.37 Å, where O had 1 Si at 1.62 Å and 2 Hf at 2.12 to 2.26 Å. At a charge of +1, it has 2 O at 1.60 Å, where O had 1 Si at 1.62 Å and 2 Hf at 2.12 to 2.26 Å (of which 2 Hf are now 2.36 to 3.17 Å away and 1 Si is now 1.96 Å away), and lies 1.3 Å off the site. At a charge of +2, with one unpaired electron and 60% of the atoms' spin on one B and one Hf, it has 2 O at 1.50 Å, where O had 1 Si at 1.62 Å and 2 Hf at 2.12 to 2.26 Å (of which 2 Hf are now 2.52 to 3.43 Å away and 1 Si is now 2.02 Å away), and lies 1.5 Å off the site.", "The defect's own relaxation in HSE06 gained 0.03 eV at +5, 0.04 eV at +4, 0.02 eV at +3, 0.02 eV at +2, 0.02 eV at +1, 0.02 eV at 0, 0.02 eV at −1, 0.02 eV at −2 and 0.03 eV at −3.", "At a charge of +2 the defect can capture a hole from the valence-band top, which frees 3.75 eV. The atoms then move, by 4.5 amu^½ Å in mass-weighted distance, and give 2.02 eV to phonons, so the emission peaks at 1.73 eV. Of that relaxation, 0.45 eV is the correction for the cell's size, mostly for the ions' polarisation beyond it. The motion and its forces are only those within the cell. By the forces that set off that motion, the phonons' mean energy is 79 meV, and so the Huang–Rhys factor is 25. That makes the band 0.94 eV wide at half its height in the cold, and 0.99 eV at 300 K. The two states' parabolas cross 0.37 eV up, which is the classical barrier to capture without light. Any error in HSE06's gap passes into these energies. Stiff modes rule the phonons' mean energy, so the Huang–Rhys factor is a lower bound. This hybrid's light, as it's calculated here, wasn't checked against measurement.", "The charge +2 is stable by only 0.04 eV, which is within this method's error, so it may not be stable at all. HSE06 often makes so wide a gap too narrow, by a few tenths of an eV or, in the widest, by over 2 eV, so levels may lie further from one edge or both than is given, and one just inside the true gap may be missed."], "on DD-RSH-CAM": ["Our DFT code then relaxed the perfect cell and nine of the defect's structures in DD-RSH-CAM, on the same lattice. The perfect cell's atoms moved by up to 0.01 Å, which gained 0.30 eV, and the defect's structures were given the same moves beforehand. The valence-band top and the gap of 8.89 eV are DD-RSH-CAM's by our DFT code for the crystal's own cell, whose atoms were relaxed likewise, but on a k-mesh and with its symmetry kept. That narrowed the gap by 0.03 eV. DD-RSH-CAM's share of exact exchange falls from 100% at short range to 27% at long range, which is the inverse of the crystal's electronic permittivity, and is half way between at 0.3 Å. Where a band edge is made of d levels whose shell isn't full, DD-RSH-CAM's gap can be far too wide: by 1 to 3 eV in the monoxides from MnO to NiO (Liu et al., 2020, J. Phys.: Condens. Matter 32, 015502). In our tests it is 0.7 eV too wide in TiO₂, whose shell is empty, and in LiCoO₂, whose cobalt has no moment, it is 6.5 eV where HSE06 gives 4.2.", "At each structure's end our DFT code searched for a lower electronic state, with the net spin free. The atoms were held in that search, so it can miss a state that is lower only once they have moved. For the states that count it found none more than 0.03 eV lower.", "With r²SCAN, VASP also relaxed the states that are stable or nearly so in a larger supercell, of 252 atoms whose images lie 14.5 Å apart, and corrected them likewise. That changed their energies by +0.24 eV at +5, +0.26 eV at +4, +0.13 eV at +3, +0.03 eV at +2, +0.01 eV at +1, 0.00 eV at 0, −0.02 eV at −1, +0.08 eV at −2 and +0.10 eV at −3. DD-RSH-CAM wasn't run in that cell, and its energies at those charges are given the same changes. A still larger cell might move a level by up to as much again, either way. Any other charge takes the change of the nearest one that was repeated.", "As the Fermi level rises through the gap, the defect's charge goes from +5 to +3, then +2, then +1, then −1, then −2, then −3. (+5/+3) lies 3.92 eV above the valence-band top and 4.97 eV below the conduction-band bottom. It takes more than one electron at once (negative U), and there the charge +4 lies 1.05 eV higher. (+3/+2) lies 4.87 eV above the valence-band top and 4.02 eV below the conduction-band bottom. (+2/+1) lies 5.00 eV above the valence-band top and 3.90 eV below the conduction-band bottom. (+1/−1) lies 5.77 eV above the valence-band top and 3.12 eV below the conduction-band bottom. It takes more than one electron at once, but there the charge 0 lies 0.04 eV higher, so near that a negative U isn't shown. (−1/−2) lies 6.59 eV above the valence-band top and 2.30 eV below the conduction-band bottom. (−2/−3) lies 6.89 eV above the valence-band top and 2.00 eV below the conduction-band bottom.", "Counting from the valence-band top, the study from r²SCAN's energies, in HSE06's gap of 7.2 eV, has (+5/+3) at 2.59 eV; (+3/+2) at 3.57 eV; (+2/+1) at 3.88 eV; (+1/0) at 4.53 eV; (0/−1) at 4.55 eV; (−1/−2) at 5.27 eV; (−2/−3) at 5.70 eV.", "At a charge of −3, it has 2 Si at 1.79 to 1.98 Å and 2 Hf at 2.19 to 2.24 Å, where O had 1 Si at 1.61 Å and 2 Hf at 2.13 to 2.26 Å, and lies 0.3 Å off the site, and one Si atom has moved 1.0 Å towards the defect's site. At a charge of −2, with one unpaired electron and 44% of the atoms' spin on one B, it has 2 Si at 1.81 to 2.00 Å and 2 Hf at 2.23 to 2.50 Å, where O had 1 Si at 1.61 Å and 2 Hf at 2.13 to 2.26 Å, and lies 0.3 Å off the site, and one Si atom has moved 1.0 Å towards the defect's site. At a charge of −1, with two unpaired electrons and 44% of the atoms' spin on one B, it has 1 Si at 1.84 Å and 2 Hf at 2.19 to 2.38 Å, where O had 1 Si at 1.61 Å and 2 Hf at 2.13 to 2.26 Å. At a charge of +1, it has 2 O at 1.60 Å, where O had 1 Si at 1.61 Å and 2 Hf at 2.13 to 2.26 Å (of which 2 Hf are now 2.37 to 3.18 Å away and 1 Si is now 1.98 Å away), and lies 1.3 Å off the site. At a charge of +2, with one unpaired electron and 60% of the atoms' spin on one B and one Hf, it has 2 O at 1.49 Å, where O had 1 Si at 1.61 Å and 2 Hf at 2.13 to 2.26 Å (of which 2 Hf are now 2.53 to 3.44 Å away and 1 Si is now 2.04 Å away), and lies 1.5 Å off the site.", "The defect's own relaxation in DD-RSH-CAM gained 0.08 eV at +5, 0.06 eV at +4, 0.04 eV at +3, 0.03 eV at +2, 0.02 eV at +1, 0.02 eV at 0, 0.02 eV at −1, 0.03 eV at −2 and 0.05 eV at −3.", "At a charge of +2 the defect can capture a hole from the valence-band top, which frees 4.87 eV. The atoms then move, by 4.6 amu^½ Å in mass-weighted distance, and give 2.16 eV to phonons, so the emission peaks at 2.71 eV. Of that relaxation, 0.47 eV is the correction for the cell's size, mostly for the ions' polarisation beyond it. The motion and its forces are only those within the cell. By the forces that set off that motion, the phonons' mean energy is 83 meV, and so the Huang–Rhys factor is 26. That makes the band 0.99 eV wide at half its height in the cold, and 1.04 eV at 300 K. The two states' parabolas cross 0.85 eV up, which is the classical barrier to capture without light. Any error in DD-RSH-CAM's gap passes into these energies. Stiff modes rule the phonons' mean energy, so the Huang–Rhys factor is a lower bound. This hybrid's light, as it's calculated here, wasn't checked against measurement.", "The charge +2 is stable by only 0.06 eV, which is within this method's error, so it may not be stable at all."]}, "run_times": ["HSE06 single point, with a search for lower states, in our DFT code (96 atoms): 19 s on one H200.", "HSE06 relaxation, with a search for lower states, in our DFT code (96 atoms): 14 s on one H200.", "HSE06 band edges of the host in our DFT code (12 atoms): 18 s on 16 vCPUs (AMD EPYC).", "HSE06 relaxation of the host's own cell in our DFT code (12 atoms): 39 s on 8 vCPUs (AMD EPYC).", "HSE06 band edges of the host in our DFT code (12 atoms): 88 s on 8 vCPUs (Intel Xeon).", "HSE06 relaxation, with a search for lower states, in our DFT code, 10 runs (96 atoms): 670 to 4,726 s each on 8 vCPUs (AMD EPYC, Intel Xeon).", "DD-RSH-CAM single point, with a search for lower states, in our DFT code (96 atoms): 42 s on one H200.", "DD-RSH-CAM relaxation, with a search for lower states, in our DFT code (96 atoms): 26 s on one H200.", "DD-RSH-CAM band edges of the host in our DFT code (12 atoms): 33 s on 16 vCPUs (AMD EPYC).", "DD-RSH-CAM relaxation of the host's own cell in our DFT code (12 atoms): 637 s on 8 vCPUs (Intel Xeon).", "DD-RSH-CAM band edges of the host in our DFT code (12 atoms): 148 s on 8 vCPUs (Intel Xeon).", "DD-RSH-CAM relaxation, with a search for lower states, in our DFT code, 10 runs (96 atoms): 1,552 to 6,204 s each on 8 vCPUs (AMD EPYC, Intel Xeon).", "HSE06 single point, with a search for lower states, in our DFT code (96 atoms): 250 s on 8 vCPUs (AMD EPYC).", "DD-RSH-CAM single point, with a search for lower states, in our DFT code (96 atoms): 554 s on 8 vCPUs (Intel Xeon).", "HSE06 single point of a reference in our DFT code, 2 runs (2 to 12 atoms): 10 to 20 s each on 8 vCPUs (AMD EPYC).", "r²SCAN single point, with a search for lower states, in our DFT code, 9 runs (96 atoms): 91 to 425 s each on 8 vCPUs (AMD EPYC, Intel Xeon).", "r²SCAN single point of a reference in our DFT code, 2 runs (2 to 12 atoms): 4 to 9 s each on 8 vCPUs (AMD EPYC).", "G₀W₀ of the host in our DFT code (12 atoms): 10 s on 16 vCPUs (AMD EPYC).", "G₀W₀ of a doped supercell in our DFT code, 4 runs (96 atoms): 124 to 167 s each on 16 vCPUs (AMD EPYC, Intel Xeon)."]}